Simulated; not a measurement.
{"material": "amorphous Ge₄₅Sb₁₈Se₃₇", "family": "infrared chalcogenide glasses", "design": {"base": "Ge", "second": "Sb", "second_percent": 18, "third": "Se", "third_percent": 37, "fourth": null, "fourth_percent": 0}, "nominal_atomic_percent": {"Ge": 45.0, "Sb": 18.0, "Se": 37.0}, "method": "One cell of this glass, which learned potentials quenched from the melt and DFT then relaxed. One cell's values scatter about the glass's. The melts were cooled under a load, which was chosen to bring six trial glasses near their measured densities. So fast a quench leaves more disorder than a real glass has, and the composition may really crystallise or unmix. The cells were relaxed in r²SCAN+rVV10 at one k-point, without spin, first by VASP and then more tightly by our DFT code, which moved this cell's atoms by up to 0.07 Å. The density, the neighbours, the spectrum and HSE06's levels are our DFT code's, of the cells as it left them. The moduli, the formation energy and any dielectric constant are VASP's, of the cells as VASP had left them. A cell counts as relaxed if no force is over 0.15 eV/Å. A learned potential proposes how the ions follow a strain or a field, and directions in which it slides are pinned. That can leave one cell's modulus a fifth too high. The moduli are Voigt's averages, an upper bound. Neighbours are counted within 0.4 Å of the sum of their covalent radii but not across four-membered rings, and their means are over the atoms. The mean bond length averages each kind of bond's median. The formation energy is from the elements' crystals and molecules, whose runs had their own cutoff and k-meshes, with no correction. The electrons' responses are plain r²SCAN's. The spectrum is our DFT code's, of independent electrons on a 2×2×2 mesh, with the empty bands raised by HSE06's shift. Tauc's line is fitted where α is 100,000 to 400,000 per cm. The index is at 1550 nm, from that spectrum alone. The index leaves out the defects' absorption, below the Tauc gap or under 0.25 eV in r²SCAN. A nearly gapless cell's index can be a fifth from the others'. In plain r²SCAN this cell's gap is 0.36 eV at Γ, but 0.08 eV on the spectrum's mesh, so a gap at Γ overstates its band gap.", "check_against_measurements": {"summary": "Against measurements on chalcogenide films and glasses, this method's mean error, and its root-mean-square error in a change, were: density 3% low and 4% (32 cases, and 1 with no value); Young's modulus 14% low and 20% (32 cases); index 7% high and 11% (18 cases); dielectric constant κ 4% high and 24% (8 cases, and 2 with no value); Tauc gap 22% low and 29% (27 cases). Over amorphous materials of all sorts, they were 1% high and 2% for 50 bond lengths, and 1% high and 13% for 53 coordination numbers. Between like materials the Tauc gap did no better than predicting no change. There were too few cases to judge dielectric constant κ. No formation energy or thermal conductivity was compared. The check didn't have our DFT code's relaxation, spectra and levels, so the errors with those are untested.", "properties": {"density": {"bar": "met", "least_change_taken_as_resolved": "10%"}, "Young's modulus": {"bar": "missed, with an error in a change of 20%, against a bar of 13% and 44% for predicting no change", "least_change_taken_as_resolved": "22%"}, "refractive index": {"bar": "missed, with an error in a change of 11%, against a bar of 3.5% and 22% for predicting no change", "least_change_taken_as_resolved": "13%"}, "mean bond length": {"bar": "missed, with an error in a change of 2.7% among films, against a bar of 2% and 22% for predicting no change", "least_change_taken_as_resolved": "4%"}, "mean coordination number": {"bar": "missed, with an error in a change of 13% (15% among films), against a bar of 10% and 69% for predicting no change", "least_change_taken_as_resolved": "17%"}}, "failed": {"Tauc gap, between like materials": "an error in a change of 29%, against a bar of 9% and 24% for predicting no change"}}, "atoms_in_the_cell": {"Ge": 45, "Sb": 18, "Se": 37}, "density_g_per_cm3": 5.154, "youngs_modulus_gpa": null, "mean_coordination": 3.14, "mean_bond_length_angstrom": 2.549, "formation_energy_ev_per_atom": -0.041, "refractive_index": 4.313, "tauc_gap_ev": 0.444, "bulk_modulus_gpa": null, "shear_modulus_gpa": null, "hse06_gap_between_levels_at_gamma_ev": 0.481, "failures": ["It gave no response to a field. As VASP had left it, its gap in r²SCAN is under 0.25 eV on the spectrum's finer mesh, which is too narrow for a finite field, and its response is left out."], "structure_from_the_learned_potential": {"cubic_cell_side_angstrom": 13.964, "positions_angstrom": {"Ge": [[10.126, 2.175, 8.886], [0.841, 11.85, 0.954], [1.924, 12.827, 11.088], [4.182, 3.985, 1.735], [13.041, 9.384, 2.341], [11.483, 11.324, 2.147], [1.984, 1.286, 0.346], [0.47, 5.955, 7.758], [5.747, 12.078, 2.691], [13.758, 3.577, 7.755], [7.588, 4.654, 10.492], [6.613, 2.985, 2.974], [9.689, 13.12, 11.312], [4.408, 9.753, 5.025], [10.18, 2.671, 1.616], [10.076, 9.776, 10.292], [9.681, 2.309, 5.179], [6.75, 8.946, 5.496], [10.87, 9.943, 5.492], [6.172, 2.684, 6.802], [2.085, 0.656, 9.376], [7.977, 12.098, 7.75], [4.71, 5.695, 12.368], [3.899, 7.147, 7.143], [12.854, 3.882, 4.193], [8.444, 4.911, 0.003], [0.831, 9.735, 4.016], [2.509, 12.971, 13.52], [9.991, 8.683, 3.482], [10.562, 7.807, 8.98], [4.126, 2.025, 9.775], [13.882, 9.052, 10.659], [12.444, 12.731, 8.596], [5.105, 12.813, 13.593], [3.227, 3.789, 11.548], [7.94, 5.697, 5.904], [10.484, 4.758, 5.501], [0.384, 2.385, 9.922], [0.478, 3.443, 2.178], [10.069, 11.991, 9.145], [12.943, 7.281, 9.202], [13.845, 11.559, 10.323], [1.404, 5.078, 13.161], [4.608, 11.426, 8.563], [8.498, 10.726, 5.739]], "Sb": [[2.951, 6.058, 4.856], [3.059, 8.438, 3.15], [12.575, 13.323, 0.81], [9.967, 1.728, 12.118], [11.769, 9.324, 12.381], [9.383, 7.499, 13.327], [9.077, 10.286, 1.573], [7.33, 2.821, 12.434], [12.031, 12.157, 12.25], [9.862, 6.069, 10.896], [13.689, 9.923, 6.458], [5.77, 13.686, 7.494], [2.725, 5.919, 9.181], [2.551, 8.463, 10.537], [7.752, 9.472, 11.614], [13.693, 12.844, 6.196], [2.983, 9.688, 7.269], [12.617, 5.18, 10.906]], "Se": [[6.743, 10.288, 8.839], [0.479, 6.67, 5.49], [9.142, 0.842, 0.583], [5.671, 5.714, 0.614], [3.989, 3.25, 7.714], [10.013, 0.713, 6.922], [8.668, 4.374, 2.481], [6.159, 6.575, 10.662], [3.115, 7.442, 12.879], [11.719, 7.385, 2.416], [7.82, 1.227, 4.171], [4.615, 12.092, 4.763], [8.12, 11.89, 12.62], [6.371, 7.273, 7.257], [0.06, 2.709, 13.788], [7.891, 4.02, 8.201], [2.15, 13.255, 7.407], [11.032, 4.197, 0.089], [11.339, 4.151, 7.853], [0.525, 9.529, 0.427], [5.154, 10.616, 0.98], [7.817, 7.445, 3.831], [11.255, 12.24, 4.318], [1.364, 11.979, 3.296], [13.367, 6.426, 13.044], [11.511, 1.79, 3.421], [1.862, 5.39, 1.623], [5.913, 4.418, 4.939], [5.376, 0.198, 1.772], [3.968, 2.509, 13.621], [0.277, 2.53, 5.672], [9.734, 7.713, 6.836], [1.976, 1.637, 2.718], [12.355, 0.908, 9.813], [3.918, 11.499, 10.854], [8.094, 11.885, 3.452], [6.215, 0.801, 9.825]]}}, "structure_relaxed_by_dft": {"cubic_cell_side_angstrom": 13.925, "positions_angstrom": {"Ge": [[9.941, 2.142, 8.844], [0.867, 11.801, 0.914], [1.927, 12.812, 11.073], [4.023, 3.968, 1.764], [13.029, 9.318, 2.351], [11.575, 11.352, 2.328], [1.901, 1.276, 0.321], [0.35, 5.979, 7.783], [5.792, 12.087, 2.681], [13.697, 3.557, 7.853], [7.55, 4.583, 10.518], [6.52, 2.997, 2.865], [9.597, 13.135, 11.192], [4.452, 9.628, 4.921], [10.126, 2.589, 1.626], [9.939, 9.807, 10.221], [9.78, 2.222, 5.082], [6.724, 8.816, 5.503], [10.863, 9.818, 5.66], [6.151, 2.734, 6.624], [2.266, 0.778, 9.529], [7.928, 12.0, 7.656], [4.568, 5.809, 12.374], [3.758, 7.05, 7.083], [12.954, 4.364, 4.404], [8.522, 4.882, 0.003], [0.997, 9.62, 3.885], [2.532, 12.943, 13.472], [9.999, 8.653, 3.565], [10.422, 7.784, 8.99], [4.38, 2.161, 9.845], [13.791, 9.079, 10.712], [12.458, 12.628, 8.521], [5.122, 12.882, 13.566], [3.153, 3.823, 11.559], [8.061, 5.616, 5.876], [10.567, 4.608, 5.546], [0.341, 2.317, 10.023], [0.082, 3.332, 2.117], [10.029, 11.987, 9.045], [12.83, 7.394, 9.184], [13.813, 11.555, 10.323], [1.208, 4.874, 13.151], [4.557, 11.618, 8.482], [8.481, 10.596, 5.711]], "Sb": [[2.873, 5.884, 4.819], [3.158, 8.242, 3.056], [12.6, 13.313, 0.893], [9.93, 1.748, 12.028], [11.605, 9.437, 12.324], [9.324, 7.558, 13.362], [9.209, 10.344, 1.645], [7.311, 2.733, 12.481], [11.977, 12.272, 12.224], [9.811, 6.071, 10.943], [0.228, 9.834, 6.441], [5.919, 13.774, 7.388], [2.627, 5.876, 9.168], [2.484, 8.482, 10.412], [7.673, 9.475, 11.61], [13.856, 12.78, 6.187], [3.081, 9.663, 7.185], [12.58, 5.284, 10.89]], "Se": [[6.632, 10.278, 8.78], [0.288, 6.516, 5.396], [9.091, 0.782, 0.508], [5.495, 5.697, 0.658], [3.995, 3.122, 7.637], [9.981, 0.662, 6.883], [8.644, 4.339, 2.472], [6.139, 6.521, 10.654], [3.362, 7.868, 12.761], [11.705, 7.321, 2.415], [7.76, 1.301, 4.164], [4.7, 11.987, 4.774], [7.966, 11.976, 12.481], [6.161, 7.126, 7.21], [0.016, 2.547, 13.37], [7.884, 3.953, 8.195], [2.318, 13.338, 7.541], [10.994, 4.158, 0.092], [11.27, 4.08, 7.921], [0.468, 9.508, 0.362], [5.285, 10.626, 0.942], [7.849, 7.402, 3.782], [11.394, 12.167, 4.567], [1.595, 11.853, 3.199], [13.328, 6.481, 13.045], [11.474, 1.649, 3.327], [1.689, 5.257, 1.617], [5.737, 4.42, 4.799], [5.307, 0.251, 1.825], [3.912, 2.515, 13.592], [0.216, 2.67, 5.712], [9.539, 7.591, 6.859], [1.724, 1.534, 2.661], [12.32, 0.836, 9.699], [3.915, 11.456, 10.788], [8.139, 11.889, 3.479], [6.397, 0.709, 9.766]]}}, "structure_as_vasp_had_left_it": {"cubic_cell_side_angstrom": 13.938, "positions_angstrom": {"Ge": [[9.977, 2.11, 8.854], [0.861, 11.826, 0.929], [1.929, 12.831, 11.087], [4.058, 3.973, 1.759], [13.033, 9.333, 2.353], [11.577, 11.369, 2.33], [1.917, 1.289, 0.319], [0.348, 5.987, 7.777], [5.791, 12.089, 2.701], [13.707, 3.564, 7.855], [7.568, 4.6, 10.502], [6.551, 2.988, 2.848], [9.596, 13.151, 11.216], [4.444, 9.638, 4.943], [10.15, 2.606, 1.624], [9.945, 9.817, 10.245], [9.794, 2.222, 5.094], [6.721, 8.82, 5.509], [10.862, 9.804, 5.673], [6.169, 2.71, 6.619], [2.256, 0.78, 9.531], [7.921, 11.993, 7.683], [4.601, 5.8, 12.375], [3.754, 7.045, 7.095], [12.939, 4.333, 4.389], [8.52, 4.896, 13.935], [0.989, 9.63, 3.892], [2.533, 12.96, 13.492], [9.993, 8.658, 3.566], [10.442, 7.806, 8.994], [4.371, 2.165, 9.829], [13.815, 9.104, 10.716], [12.452, 12.633, 8.518], [5.127, 12.882, 13.588], [3.182, 3.804, 11.564], [8.022, 5.603, 5.868], [10.559, 4.619, 5.563], [0.335, 2.327, 10.034], [0.122, 3.357, 2.102], [10.024, 11.997, 9.068], [12.853, 7.411, 9.191], [13.827, 11.58, 10.324], [1.225, 4.948, 13.141], [4.537, 11.622, 8.493], [8.483, 10.594, 5.733]], "Sb": [[2.869, 5.89, 4.817], [3.161, 8.261, 3.057], [12.602, 13.343, 0.901], [9.942, 1.758, 12.044], [11.634, 9.449, 12.343], [9.343, 7.557, 13.371], [9.204, 10.356, 1.645], [7.313, 2.754, 12.467], [11.989, 12.292, 12.235], [9.838, 6.076, 10.939], [0.195, 9.83, 6.445], [5.915, 13.773, 7.411], [2.621, 5.86, 9.183], [2.498, 8.481, 10.428], [7.671, 9.474, 11.636], [13.838, 12.782, 6.167], [3.06, 9.664, 7.206], [12.622, 5.304, 10.913]], "Se": [[6.623, 10.269, 8.802], [0.289, 6.515, 5.384], [9.109, 0.793, 0.514], [5.534, 5.709, 0.651], [4.0, 3.111, 7.614], [9.987, 0.641, 6.88], [8.666, 4.355, 2.474], [6.158, 6.545, 10.656], [3.359, 7.843, 12.783], [11.711, 7.331, 2.42], [7.789, 1.291, 4.151], [4.694, 12.001, 4.797], [7.968, 11.987, 12.508], [6.161, 7.118, 7.211], [0.039, 2.571, 13.385], [7.888, 3.944, 8.182], [2.307, 13.339, 7.551], [11.01, 4.168, 0.078], [11.277, 4.074, 7.937], [0.47, 9.53, 0.367], [5.279, 10.624, 0.962], [7.833, 7.415, 3.771], [11.394, 12.186, 4.574], [1.591, 11.871, 3.217], [13.307, 6.514, 13.091], [11.516, 1.694, 3.328], [1.727, 5.281, 1.607], [5.751, 4.404, 4.789], [5.308, 0.243, 1.841], [3.947, 2.503, 13.605], [0.217, 2.665, 5.714], [9.556, 7.584, 6.862], [1.749, 1.552, 2.664], [12.325, 0.835, 9.696], [3.912, 11.465, 10.805], [8.139, 11.892, 3.497], [6.388, 0.719, 9.792]]}}, "electronic_dielectric_constant": null, "notes_on_the_results": {"why_null": "Values of youngs_modulus_gpa, bulk_modulus_gpa and shear_modulus_gpa that aren't known to be sound are left out."}, "run_times": ["melt and quench on a learned NEP in LAMMPS, and an anneal on PET-MAD-S 1.6, 6 runs (100 atoms): 1,100 to 1,504 s each on 4 vCPUs (AMD EPYC).", "r²SCAN+rVV10 relaxation in our DFT code, 6 runs (100 atoms): 49 to 103 s each on 8 vCPUs (AMD EPYC).", "r²SCAN optical spectrum and HSE06 levels in our DFT code, 6 runs (100 atoms): 101 to 241 s each on 16 vCPUs (AMD EPYC)."]}